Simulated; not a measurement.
{"formula": "In4SeS3", "space_group": "Pmn2_1", "property": "lattice thermal conductivity", "of": {"temperature_K": 300}, "method": {"name": "harmonic phonons by finite displacements in r²SCAN+rVV10", "program": "Our DFT code for the forces and phonopy 4.13 for the interpolation, with our own scripts for the force constants and sums", "known_error": "In our tests of r²SCAN, 11 of 136 crystals with a measured structure had an imaginary mode, and in 7 crystals whose lowest mode was at 20i to 73i cm⁻¹, VASP's lay within 9 cm⁻¹ of it."}, "notes": ["Wavevectors q are in the reciprocal axes of the conventional cell."], "caution": "The crystal's structure or ground state is in some doubt; see the notes after the results.", "values": {"conductivity_W_per_m_K": null}, "structure": {"cell": {"a": 7.869, "b": 9.598, "c": 6.394}, "sites": [["In", "2a", 0, 0.1213, 0], ["In", "2a", 0, 0.8678, 0.4901], ["In", "4b", 0.2256, 0.3443, 0.4647], ["Se", "2a", 0, 0.8606, 0.8985], ["S", "2a", 0, 0.1163, 0.3907], ["S", "4b", 0.2443, 0.2649, 0.8924]], "relaxed_in": "r²SCAN+rVV10", "starting_structure": "a calculated one from the Alexandria database"}, "ground_state": {"method": "r²SCAN+rVV10", "program": "our DFT code", "energy_above_hull_meV_per_atom": 143, "magnetic_order": "none"}, "notes_on_the_results": {"notes": ["No conductivity was calculated, since the Boltzmann equation needs every phonon to be real.", "There are imaginary modes at 1 of the 8 wavevectors that were calculated. The lowest calculated mode is 14i cm⁻¹ at q = (0, 1/2, 0). It has 72% of its kinetic energy on In, 15% on S and 13% on Se, and moves the atoms mostly along a. So the crystal would probably distort at 0 K, unless zero-point motion prevents it. Heat can make such a structure stable, which harmonic phonons can't show.", "The remaining notes are on the crystal's structure and ground state.", "At its size, the gap in r²SCAN+rVV10 is typically 20 to 40% too narrow, by our tests, and can be under half the real one."]}, "run_times": {"this_property": ["Our DFT code, r²SCAN+rVV10 single point (16 atoms, 64 k-points): 51 s on 4 vCPUs (AMD EPYC).", "Our DFT code, r²SCAN+rVV10 single point, 121 runs: from 11 s (16 atoms, 64 k-points) to 54 s (32 atoms, 32 k-points) on 16 vCPUs (AMD EPYC), summing to 60 min.", "Our DFT code, r²SCAN DFPT permittivity and Born charges with their ground state (16 atoms, 54 k-points, 128-point k-mesh for the density and further k-points of its own for the field's response): 98 s on 16 vCPUs (AMD EPYC).", "phonopy, phonon spectrum and thermal properties from given force constants (16 atoms): 3 s on 4 vCPUs (AMD EPYC).", "phonopy, phonon density of states from given force constants (16 atoms): 2 s on 4 vCPUs (AMD EPYC).", "Together these used 17 vCPU-hours."]}}